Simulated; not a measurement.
{"formula": "LaAu3Al2", "space_group": "Cmmm", "property": "electric field gradients and quadrupole couplings", "method": {"name": "r²SCAN", "program": "dft", "known_error": "These runs use's own PAW data, which differ from the ground state's."}, "notes": ["The gradients are for atoms at rest. Vzz is the tensor's principal value of largest size. A coupling is the size of eQVzz/h, for the isotope's tabulated quadrupole moment Q (Stone, IAEA, INDC(NDS)-0833, 2021). A site's number counts its element's sites in the structure's order.", "Spin–orbit coupling is left out, which can move the gradients at and beside Au. In our tests it moved some heavy elements' by next to nothing, and Bi's in Bi₂Se₃ by over half."], "caution": "Some of these results are doubtful; see the notes after them.", "values": {"sites": {"La": {"Vzz_1e21_V_per_m2": 8.12, "asymmetry": 0.45, "isotope": "139La", "quadrupole_coupling_size_MHz": 40.5, "highest_NQR_line_MHz": 8.49}, "Au1": {"Vzz_1e21_V_per_m2": -8.77, "asymmetry": 0.77, "Vzz_axis": "along c", "isotope": "197Au", "quadrupole_coupling_size_MHz": 116, "highest_NQR_line_MHz": 63.5}, "Au2": {"Vzz_1e21_V_per_m2": -14.2, "asymmetry": 0.24, "Vzz_axis": "along c", "isotope": "197Au", "quadrupole_coupling_size_MHz": 188, "highest_NQR_line_MHz": 95.1}, "Al": {"Vzz_1e21_V_per_m2": 0.84, "asymmetry": 0.43, "isotope": "27Al", "quadrupole_coupling_size_MHz": 2.97, "highest_NQR_line_MHz": 0.861}}}, "structure": {"cell": {"a": 5.449, "b": 9.869, "c": 4.439}, "sites": [["La", "2a", 0, 0, 0], ["Au", "2c", 0.5, 0, 0.5], ["Au", "4i", 0, 0.3177, 0], ["Al", "4f", 0.25, 0.25, 0.5]], "relaxed_in": "r²SCAN", "starting_structure": "a guess, made by putting other elements into another crystal's structure, and relaxing or resizing it with learned potentials"}, "ground_state": {"method": "r²SCAN", "program": "dft", "energy_above_hull_meV_per_atom": 58, "magnetic_order": "none"}, "notes_on_the_results": {"notes": ["By Löwdin's projections in the DFT code, Au1's d orbitals hold 9.63 electrons, and dxy + dx²−y² − (dxz + dyz)/2 − dz² is −0.04, with z along the axis of Vzz; Au2's d orbitals hold 9.60 electrons, and dxy + dx²−y² − (dxz + dyz)/2 − dz² is +0.04, with z along the axis of Vzz. These counts move charge from anions to cations, so they compare only between sites with like neighbours, and to about 0.03 electron. A positive imbalance makes Vzz more positive, but uneven p orbitals, which aren't counted, often outweigh it.", "The gradient at Au1 and Au2 is less sure than the known error says. Those of linear gold(I) were 11 to 38% too small, and those of square-planar gold(III) up to 1.9 mm/s off, most of all where the measured one is near zero.", "At La and Al, a coarser mesh of k-points may change the gradient by up to a quarter, or by 0.04 × 10²¹ V/m² where it is small.", "The remaining notes are on the crystal's structure and ground state.", "The crystal lies 58 meV per atom above another structure of this formula, one built by analogy with a form of SrAu₃Al₂, in space group Pnma."]}, "run_times": {"this_property": ["r²SCAN single point with electric field gradients (6 atoms, 3,240 k-points): 2.1 min on 4 vCPUs (Intel Xeon).", "r²SCAN single point with electric field gradients on a coarser k-mesh as a check (6 atoms, 1,536 k-points): 21 s on 4 vCPUs (Intel Xeon).", "r²SCAN single point (6 atoms, 768 k-points): 29 s on 4 vCPUs (Intel Xeon).", "Together these used 12 vCPU-minutes."]}}